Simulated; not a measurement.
{"material": "amorphous Ga₁O₁.₂₉N₀.₁₄ on Si", "family": "amorphous insulators on silicon, germanium and other cubic channels", "design": {"channel": "Si", "host": "Ga", "guest": null, "share": 0.3, "nitrogen": 0.1}, "what": "band alignment of amorphous Ga₁O₁.₂₉N₀.₁₄ and Si(001), as the mean of 10 stacks", "method": "A stack is periodic, with two abrupt interfaces on Si(001), and has no native oxide, interlayer, hydrogen or fixed charge. The insulator has just enough extra anions to take the electrons of the faces' cut bonds. The insulator was melted and quenched between the faces by the learned potential PET-MAD, with every mass set to 25 u, under restraints that keep the channel whole, its back bonds free of anions, the anions apart and the film unpolarised. Then r²SCAN relaxed it for up to about eight steps at one k-point, with the channel's inner planes held, and lined up the two sides by the potentials at their atoms. The insulator's edges are medians over 6 cells of the glass alone, which PET-MAD quenched and r²SCAN relaxed. They are from PBE0 with 1/ε∞ of exact exchange, in one snapshot of PET-MAD's zero-point and 300 K vibrations. The channel's edges are HSE06's at r²SCAN's lattice, with the valence edge raised as spin–orbit coupling raises r²SCAN's. The code is our DFT code, but for the channel's lattice and spin–orbit shift and the glass's ε∞, which are VASP's. The optical permittivity is from r²SCAN in VASP.", "check_against_measurements": {"summary": "This method failed its check, against internal photoemission from one group on 12 channels and photoemission from seven groups on silicon. Between channels, a change in the insulator's conduction edge over the channel's valence edge was 0.68 eV off (root mean square), where 0.5 was allowed and predicting no change gives 0.70. A change of insulator was 0.69 eV off for electrons, against 0.64, and 0.87 for holes, against 0.92. Without silica, both were about twice as far off as predicting no change. Against internal photoemission, the conduction edges of insulators other than silica lay 0.5 eV too low on silicon, on average, and 0.5 eV too high on germanium. Barriers for holes were 0.7 eV too high on average, and Al₂O₃'s and HfO₂'s on silicon 0.9 to 2.3 eV too high. Nine of the alloy channels weren't compared, SiGe among them. The channel's gap, which the barrier for electrons subtracts, is unchecked, as are the density, the permittivity and the bonds.", "properties": {}}, "caveats": ["The potential feels no long-range field, and it sets where the ions near the interface end up, and so the interface's dipole. Melting eight pairs again in r²SCAN moved their mean barriers by up to 0.7 eV, and the standard errors leave that out.", "A stack has a gap if r²SCAN gives it over 0.3 eV at its one k-point. The others are averaged in, and the mean is unsound if they are the majority.", "By our own rule, a cell is partly crystallised if its cations' strongest Bragg peak is over half a perfect crystal's. Glassy ones have 0.15 to 0.4 of it, and some lie between.", "The hybrid's gaps of these glasses can miss those of real films by about 2 eV either way. Silica's is 9.9 eV against a measured 8.9 (Afanas'ev and Stesmans, 2000)."], "percent_of_stacks_with_a_gap": 10.0, "channel_gap_ev": 1.117, "values": {"electron_barrier_ev": null, "hole_barrier_ev": null, "insulator_gap_ev": 4.288, "density_g_cm3": 5.039, "optical_permittivity": 3.616}, "standard_errors_of_sampling": {"electron_barrier_ev": 0.066, "hole_barrier_ev": 0.089, "insulator_gap_ev": 0.096, "density_g_cm3": 0.043, "optical_permittivity": 0.036}, "standard_deviation_between_stacks_ev": 0.186, "with_the_glass_edges_from": {"r2scan": {"electron_barrier_ev": null, "hole_barrier_ev": null}, "hse06": {"electron_barrier_ev": null, "hole_barrier_ev": null}, "dielectric_dependent_pbe0_at_rest": {"electron_barrier_ev": null, "hole_barrier_ev": null}}, "partly_crystallised_but_counted_with_the_rest": {"stacks": "0 of 10", "cells_of_the_glass": "0 of 6"}, "definitions": "The barrier for holes is the channel's valence edge less the insulator's, and that for electrons is the insulator's conduction edge less the channel's. By our own rule, the glass's valence edge passes over one filled level for every 20 anions, which in oxides usually puts it 0.2 to 0.7 eV under the highest, and with nitrogen can put it further. Its conduction edge passes over up to as many empty levels that are spread over fewer than ten atoms.", "notes_on_the_results": {"why_null": "Most of this design's stacks have no gap, so charge can cross their interfaces and pin the line-up. The mean barriers are left null, as are those of each stack with no gap."}, "run_times": ["r²SCAN and HSE06 on the channel's crystal in our DFT code (8 atoms): 26 s on 16 vCPUs (Intel Xeon).", "melt, quench and vibrations of the glass with PET-MAD, 6 runs (124 atoms): 2,705 to 3,780 s each on 4 vCPUs (AMD EPYC).", "r²SCAN relaxation of the glass in our DFT code, 6 runs (124 atoms): 162 to 2,187 s each on 16 vCPUs (AMD EPYC, Intel Xeon).", "levels of the glass in our DFT code, once with HSE06 and twice with dielectric-dependent PBE0, 6 runs (124 atoms): 413 to 1,172 s each on 16 vCPUs (AMD EPYC, Intel Xeon).", "melt and quench of the insulator on the channel with PET-MAD, 10 runs (244 atoms): 578 to 1,293 s each on 16 vCPUs (AMD EPYC, Intel Xeon).", "r²SCAN relaxation of the stack in our DFT code, 10 runs (244 atoms): 137 to 355 s each on 16 vCPUs (AMD EPYC, Intel Xeon)."]}